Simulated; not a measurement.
{"formula": "CrP2O6", "space_group": "C2/c", "property": "altermagnetism and spin splitting", "method": {"name": "r²SCAN+U (U = 1 eV on Cr)", "program": "dft", "known_error": "Its classing of a given order agreed with a second analysis for all 137 antiferromagnets in our tests, so it is as sure as the calculated order and structure."}, "notes": ["The remaining notes are on the crystal's structure and ground state.", "In our tests on oxides, the gap in r²SCAN with a U missed measured ones by 0.5 eV on average, and was about as often too wide as too narrow.", "r²SCAN+U can choose the wrong magnetic order, or give one to a crystal that really has none."], "values": {"is_altermagnet": false, "largest_spin_moment_within_a_sphere_μB": 3.16}, "structure": {"cell": {"a": 10.193, "b": 9.018, "c": 4.966, "beta": 109.51}, "sites": [["Cr", "4e", 0, 0.1118, 0.25], ["P", "8f", 0.2154, 0.4083, 0.2352], ["O", "8f", 0.1277, 0.0796, 0.658], ["O", "8f", 0.1509, 0.2598, 0.1846], ["O", "8f", 0.1558, 0.4958, 0.4508]], "relaxed_in": "r²SCAN+U (U = 1 eV on Cr)", "starting_structure": "a calculated one from the Materials Project"}, "ground_state": {"method": "r²SCAN+U", "program": "dft", "energy_above_hull_meV_per_atom": 79, "magnetic_order": "antiferromagnetic"}, "notes_on_the_results": {"notes": ["In the calculated order, spins are opposed in all of the Cr–Cr pairs at 3.20 Å. The real crystal's pattern can be another.", "It isn't an altermagnet, since an inversion takes one spin's atoms to the other's, which makes the two spins' bands the same at every k-point. None of the orders that were searched is one.", "The remaining notes are on the crystal's structure and ground state.", "Another structure of this formula, one from the Materials Project in space group C2/c too but with its atoms arranged differently, lies 28 meV per atom below the crystal."]}}